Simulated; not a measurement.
{"formula": "Cs2NaRuF6", "space_group": "Fm-3m", "property": "orbital make-up of the electronic states", "method": {"name": "r²SCAN, with Löwdin's projections of the states", "program": "our DFT code", "known_error": "In our tests on 61 crystals, our DFT code and VASP agreed within 0.05 eV on a centre and 1 point on a share nine times in ten, but another choice of orbitals often changes a share by 10 to 60% of itself, and typically moves a centre by 0.1 eV, or by 0.3 for an early metal's d and 0.7 for a metal's p."}, "notes": ["Our DFT code projects the states on free atoms' orbitals, made orthogonal by Löwdin's method, and our own script averages over energy, so counts and shares are approximate.", "A shell's centre is the mean energy of the middle 80% of its filled states, over all its element's atoms, and its marks are the means around their 10% and 90% points. Its count includes its share of the bonds, so a formally empty shell has one too.", "What a shell has below the lowest energy that is counted, as in the 2s bands of N, O and F, is left out, so its count can be short.", "Energies are from the valence-band top, and states are counted down to −12 eV, or −17 for Cs 5p. A shell may have gaps between its marks, so its centre is a mean and needn't be a level. Weight in a distant band can pull a mark far out, and the centre too.", "The shares of the highest filled and the lowest empty state are means over any states that are degenerate with them. Those within 0.3 eV can differ, since a flatter band nearby can outweigh that state.", "The rest of the states lies in shells that aren't named, such as most elements' outer s, or in no orbital, as between the atoms. Most metals' empty p shells aren't projected on, so their neighbours' counts and shares take in part of that weight.", "The empty d shell of Cs isn't projected on, so the other atoms' shares take in part of that weight.", "These states are calculated without spin–orbit coupling, which would split Cs 5p.", "The remaining notes are on the crystal's structure and ground state.", "r²SCAN can choose the wrong magnetic order, or give one to a crystal that really has none."], "caution": "The crystal's structure or ground state is in some doubt; see the notes after the results.", "values": {"filled_shells": {"Cs 5p": {"electrons_per_atom": 5.9, "centre_eV": -7.7, "lower_mark_eV": -8.2, "upper_mark_eV": -5.7}, "Ru 4d": {"electrons_per_atom": 6.1, "centre_eV": -2.28, "lower_mark_eV": -6.7, "upper_mark_eV": -0.1}, "F 2p": {"electrons_per_atom": 5.7, "centre_eV": -4.95, "lower_mark_eV": -6.7, "upper_mark_eV": -3.8}}, "shares_within_0.3_eV_of_the_valence_band_top_percent": {"Ru 4d": 79, "F 2p": 19, "the rest": 1}, "shares_within_0.3_eV_of_the_conduction_band_bottom_percent": {"Ru 4d": 83, "F 2p": 16, "the rest": 1}, "shares_of_the_highest_filled_state_percent": {"Ru 4d": 79, "F 2p": 20, "the rest": 1}, "shares_of_the_lowest_empty_state_percent": {"Ru 4d": 83, "F 2p": 15, "the rest": 2}}, "structure": {"cell": {"a": 8.752}, "sites": [["Cs", "8c", 0.25, 0.25, 0.25], ["Na", "4a", 0, 0, 0], ["Ru", "4b", 0.5, 0.5, 0.5], ["F", "24e", 0.2693, 0, 0]], "relaxed_in": "r²SCAN", "starting_structure": "a calculated one from the Materials Project"}, "ground_state": {"method": "r²SCAN", "program": "our DFT code", "energy_above_hull_meV_per_atom": 0, "magnetic_order": "antiferromagnetic", "kind_of_order_is_decided_in_this_method": false}, "notes_on_the_results": {"notes": ["The highest energy at which Cs 5p holds most of the states is −7.30 eV, and the next band begins 0.25 eV above that.", "The remaining notes are on the crystal's structure and ground state.", "The magnetic order is undecided, since the lowest states are too close to rank with confidence.", "The gap depends on the order: in r²SCAN and on the same k-points, another state, with a net moment of 1.0 μB per formula unit, has a gap that is 0.07 eV narrower.", "A distortion to a lower symmetry strains the crystal by up to 0.9% and shifts atoms by up to 0.03 Å, which is averaged out in the structure that is given.", "Without a U, the gap in r²SCAN of a compound with moments on an open d shell can be several times too narrow.", "The ground state leaves out spin–orbit coupling, which is strong on Ru, and can change or remove the moments, and with them the order and any gap."]}, "run_times": {"this_property": ["Our DFT code, r²SCAN single point with density of states (20 atoms, 100 k-points, 567-point k-mesh for the density of states, spin-polarised): 53 s on 16 vCPUs (Intel Xeon)."]}}